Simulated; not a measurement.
{"formula": "Sc2O3", "space_group": "Ia-3", "property": "relaxed structure and ground state", "method": {"name": "r²SCANh", "program": "dft", "in_general": "The crystal is relaxed with density functional theory in a plane-wave PAW code, using r²SCANh, a hybrid of r²SCAN with a tenth of exact exchange, with spin. DFT starts from a learned potential's guess (PET-MAD or PET-OMat) where that lies near the starting structure, and from the starting structure too where the guess goes far. A few collinear magnetic orders are tried wherever a moment survives, and the relaxation keeps the starting symmetry unless such an order lowers it. All this is at 0 K, for perfectly ordered crystals, without zero-point energy, spin–orbit coupling, a Hubbard U or long-range dispersion forces. Here r²SCAN relaxes each crystal first and searches its magnetic orders. r²SCANh then relaxes it again on a coarser k-mesh, and its energy is corrected to the usual mesh by the change that r²SCAN shows between the two. That leaves an error of about 2 meV per atom in an insulator, and up to 20 in a metal. Where both functionals give a crystal no moments and a gap of over 0.15 eV, and r²SCAN shows that the coarser mesh displaces its structure, that is corrected in the same way."}, "values": {"volume_Å3_per_atom": 11.83, "density_g_per_cm3": 3.87, "formation_energy_eV_per_atom": -3.898, "band_gap_eV": 5.4, "least_direct_gap_eV": 5.4, "magnetic_order": "none"}, "structure": {"cell": {"a": 9.819}, "sites": [["Sc", "8a", 0, 0, 0], ["Sc", "24d", 0.2858, 0, 0.25], ["O", "48e", 0.0955, 0.1414, 0.6312]], "relaxed_in": "r²SCANh", "starting_structure": "a measured one from the Crystallography Open Database", "before_relaxation": {"space_group": "Ia-3", "cell": {"a": 9.835}, "sites": [["Sc", "8a", 0, 0, 0], ["Sc", "24d", 0.2849, 0, 0.25], ["O", "48e", 0.0954, 0.1412, 0.6313]]}}, "measured": ["Measured at an unlisted temperature: a = 9.835 Å (Crystal Growth & Design, 2010; COD 4501808). The relaxed volume is 0.5% smaller. In the measured cell, the relaxed fractional coordinates put every atom within 0.01 Å of its measured place."], "notes_on_the_results": {"notes": ["Relaxed Sc₂O₃: space group Ia-3, 40 atoms in the primitive cell, 11.83 Å³ per atom, 3.87 g/cm³", "Neighbours: Sc1 has 6 O at 2.11 Å [ScO₆ octahedron, angles 81 to 99°]. Sc2 has 6 O (2 at 2.08, 2 at 2.11 and 2 at 2.16 Å). O has 4 Sc (1 at 2.08, 2 at 2.11 and 1 at 2.16 Å). The shortest Sc–Sc distance is 3.23 Å.", "Formation energy: −3.898 eV per atom, from hcp Sc (space group P6_3/mmc, ferromagnetic in the lowest state that our search found in r²SCANh, unlike the real metal; the moments lower it by about 75 meV per atom) and O₂ molecules.", "Magnetism: no moments.", "r²SCAN had relaxed the crystal to 11.89 Å³ per atom.", "Band gap (r²SCANh): 5.40 eV, direct, at Γ. On this structure r²SCAN's gap is 4.45 eV, and direct."]}, "run_times": {"this_calculation": ["The learned potential PET-MAD, first guess at the structure, which DFT may not use (40 atoms): 12 s on 4 vCPUs (AMD EPYC).", "r²SCAN single point, 2 runs (40 atoms): 5 s (2×2×2 k-mesh) and 25 s (3×3×3 k-mesh, spin-polarised) on 4 vCPUs (AMD EPYC).", "r²SCAN single point, 2 runs (40 atoms, 5×5×5 k-mesh): 6 to 10 s each on 16 vCPUs (AMD EPYC).", "r²SCAN relaxation (40 atoms, 3×3×3 k-mesh, 4 steps): 12 s on 16 vCPUs (AMD EPYC).", "r²SCANh relaxation (40 atoms, 2×2×2 k-mesh, 4 steps): 1.9 min on 16 vCPUs (AMD EPYC).", "r²SCAN single point with band energies (40 atoms, 3×3×3 k-mesh, bands at 25 k-points): 9 s on 16 vCPUs (AMD EPYC).", "r²SCAN single point with band energies (40 atoms, 3×3×3 k-mesh, bands at 2 k-points): 8 s on 4 vCPUs (AMD EPYC).", "r²SCANh single point with band energies (40 atoms, 3×3×3 k-mesh, bands at 1 k-point): 75 s on 16 vCPUs (AMD EPYC).", "Together these used 63 vCPU-minutes."]}}